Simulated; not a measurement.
{"formula": "Yb3Rh2H12", "space_group": "P-3m1", "property": "refractive index and optical absorption", "method": {"name": "r²SCAN by independent particles, moved to HSE06's gap, without excitons, local fields, phonons or spin–orbit coupling", "program": "dft"}, "notes": ["Coordinates of k are in the reciprocal axes of the conventional cell.", "The remaining notes are on the crystal's structure and ground state.", "r²SCAN binds trivalent Yb too weakly, by about 0.6 eV for each Yb atom beyond its usual error, and divalent YbCl₂ by 0.4, in our tests against measurement.", "r²SCAN puts ytterbium's filled 4f states too high, so the real gap may be much wider than r²SCAN's."], "caution": "Some of these results are doubtful; see the notes after them.", "structure": {"cell": {"a": 4.832, "c": 8.121}, "sites": [["Yb", "1a", 0, 0, 0], ["Yb", "2d", "1/3", "2/3", 0.364], ["Rh", "2d", "1/3", "2/3", 0.7472], ["H", "6i", 0.1715, 0.8285, 0.6269], ["H", "6i", 0.4936, 0.5064, 0.8675]], "relaxed_in": "r²SCAN", "starting_structure": "a guess, made by putting other elements into another crystal's structure, and relaxing or resizing it with learned potentials"}, "values": {"refractive_index_at_589_nm": null, "onset_of_direct_absorption_at_1_per_μm_eV": null}, "ground_state": {"method": "r²SCAN", "program": "dft", "energy_above_hull_meV_per_atom": 0, "magnetic_order": "none"}, "notes_on_the_results": {"notes": ["The unshifted direct gap is under 0.15 eV. The dipoles grow as one over that gap, and a shift doesn't shrink them, so the absorption near the edge can be far too high. So none of the figures in these notes is given as a value.", "Optical spectrum by independent particles, in the DFT code with r²SCAN, without excitons, local fields, phonons or spin–orbit coupling. Every transition is moved up by 1.23 eV, which makes the least direct gap 1.30 eV, as in HSE06. That is also its band gap, to within 0.02 eV.", "The transition across r²SCAN's least direct gap, at a point near k = (0, 0.46, 0.17), is weak: its Kane energy 2|p|²/m is 0.03 eV, as a mean over polarisations (0.04 across c and 0.01 along c). That is summed over the 8 transitions within about 0.03 eV of the lowest. No transition at that point up to 3.0 eV higher has a mean Kane energy of 1 eV. But absorption is strong just above that gap, from transitions at other k-points, so this one doesn't describe the edge, which is given no Kane energy.", "Averaged over polarisations, absorption reaches 1 per μm (10⁴ cm⁻¹) at 1.30 eV, which is 0.01 eV above the band gap of 1.29 eV, and 10 per μm at 1.30 eV. At 589 nm (2.10 eV) it is 44 per μm.", "Up to 8 eV, the mean ε₂, smoothed by 0.1 eV, has peaks of 27 at 1.5 eV, 1.5 at 4.4 eV and 7.7 at 6.2 eV.", "With the ions held, the mean permittivity is 12.30 in the static limit, for a long-wave index of 3.51 and a birefringence of 0.184. At 589 nm the mean refractive index is 1.52 (1.36 across c and 1.83 along c), with a birefringence of 0.468. That photon's energy lies above the direct gap, so the index there is the real part of a complex one, and can change fast with the wavelength. The mean index doesn't rise from 656 nm to 486, where it is 1.92 and 1.40, so it has no Abbe number.", "Sunlight (AM1.5G) offers 36.0 mA/cm² above the band gap of 1.29 eV, of which a film 500 nm thick on a mirror, with no reflection at its front, absorbs 35.7. With only the radiative loss of a perfect absorber with that gap, the film's efficiency would be 32.8%.", "The shift exceeds the gap that it corrects, so the strength of the absorption near the edge is uncertain. r²SCAN misplaces the f levels of Yb, so the transitions from or to them are unreliable.", "The remaining notes are on the crystal's structure and ground state.", "Spin–orbit coupling takes the ground state's density of states at the Fermi level from 0.00 to 2.53 per eV per atom."], "on_the_method": {"known_error": "Our tests don't cover a spectrum that fails its checks."}}, "run_times": {"this_property": ["HSE06 single point with band energies (17 atoms, 144 k-points, bands at 3 k-points): 94 s on 16 vCPUs (Intel Xeon).", "r²SCAN single point with independent-particle optics (17 atoms, 450 k-points, 125 bands, k·p interpolation between the k-points): 2.1 min on 4 vCPUs (Intel Xeon).", "r²SCAN single point with independent-particle optics (17 atoms, 450 k-points, 1 k-point for the optics, 45 empty bands): 64 s on 4 vCPUs (Intel Xeon).", "Together these used 38 vCPU-minutes."]}}